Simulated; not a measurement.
{"formula": "Ba3ZrTi2O9", "space_group": "P-3m1", "property": "electronic permittivity and Born charges", "method": {"name": "HSE06 perturbation theory, with the ions held, on the structure from r²SCAN", "program": "dft", "known_error": "In our tests of HSE06 on 19 crystals without moments, the electronic permittivity was typically 2% from the measured one, and at worst 35% too low."}, "notes": ["The indices and the reflectance, at normal incidence, hold well below the gap and above the vibrations, and the polarisability is by Clausius and Mossotti's relation. A single permittivity is a mean over directions, and the single index and the reflectance follow from the mean electronic permittivity. The principal indices are listed lowest first, and the birefringence is their spread.", "Tensors have x along a and y in the plane of a and b, and a Born tensor is that of the atom at its site's listed position, with a row for each direction of the field. An element's sites are numbered in the structure's order.", "The remaining notes are on the crystal's structure and ground state.", "The gap in r²SCAN is typically 20 to 30% too narrow, by our tests."], "caution": "Some of these results are doubtful; see the notes after them.", "structure": {"cell": {"a": 5.742, "c": 7.042}, "sites": [["Ba", "1a", 0, 0, 0], ["Ba", "2d", "1/3", "2/3", 0.3275], ["Zr", "1b", 0, 0, 0.5], ["Ti", "2d", "1/3", "2/3", 0.8375], ["O", "3e", 0.5, 0, 0], ["O", "6i", 0.1719, 0.8281, 0.674]], "relaxed_in": "r²SCAN", "starting_structure": "a calculated one from the Alexandria database"}, "values": {"electronic_permittivity": 4.96, "refractive_index": 2.23, "principal_refractive_indices": [2.226, 2.228, 2.228], "birefringence": 0.003, "reflectance_below_the_gap": 0.145, "electronic_polarisability_Å3_per_formula_unit": 27.3, "electronic_permittivity_tensor": [[4.97, 0, 0], [0, 4.97, 0], [0, 0, 4.95]], "born_charges_e": [{"site": "Ba1", "mean": 2.71, "tensor": [[2.81, 0, 0], [0, 2.81, 0], [0, 0, 2.51]]}, {"site": "Ba2", "mean": 2.74, "tensor": [[2.7, 0, 0], [0, 2.7, 0], [0, 0, 2.83]]}, {"site": "Zr", "mean": 6.54, "tensor": [[6.42, 0, 0], [0, 6.42, 0], [0, 0, 6.78]]}, {"site": "Ti", "mean": 6.59, "tensor": [[6.65, 0, 0], [0, 6.65, 0], [0, 0, 6.46]]}, {"site": "O1", "mean": -3.13, "tensor": [[-2.02, 0, 0], [0, -4.36, -1.54], [0, -1.48, -3.01]]}, {"site": "O2", "mean": -3.09, "tensor": [[-3.56, 0.87, -1.28], [0.87, -2.56, 0.74], [-1.3, 0.75, -3.14]]}]}, "ground_state": {"method": "r²SCAN", "program": "dft", "energy_above_hull_meV_per_atom": 6, "magnetic_order": "none"}, "notes_on_the_results": {"notes": ["The structure's stability wasn't tested in HSE06. In r²SCAN a vibration at Γ is imaginary, at 123i cm⁻¹."]}, "run_times": {"this_property": ["HSE06 single point (15 atoms, 18 k-points): 10 s on 16 vCPUs (AMD EPYC).", "HSE06 DFPT permittivity and Born charges with their ground state (15 atoms, 18 k-points, further k-points of its own for the field's response): 92 s on 16 vCPUs (AMD EPYC).", "Together these used 27 vCPU-minutes."]}}